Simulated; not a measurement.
{"material": "amorphous SiO₂/largely crystalline HfO₂ with an oxide layer of 75% Ba and 25% Lu", "family": "dipole layers between amorphous silica and largely crystalline hafnia", "design": {"dopant": "Ba", "codopant": "Lu", "share": 25}, "added_cations_1e14_per_cm2": {"Ba": 5.44, "Lu": 1.81}, "method": "Learned potentials made this structure. NEP89 quenched the two films, and PET-MAD relaxed them, and then, with every mass set to 25 u, melted the middle of the stack at 5000 K, held it at 3200 K for 4.5 ps, cooled it to 1400 K in 9 ps and then to 100 K, and relaxed it. r²SCAN at 500 eV (PAW, Γ point, dipole correction) then relaxed it for up to 12 steps, towards 0.12 eV/Å. Atoms tagged 0 stayed where the potentials put them, and those tagged 2 moved as one body. The undoped stacks' and crystalline oxides' values were calculated beforehand in the DFT code, with the same PAW files. A threshold shift is the vacuum step of a blank, which is the same stack with a layer of HfO₂, less this stack's.", "check_against_measurements": "This method missed its check: for six elements, differences between mean shifts were 0.32 V off, where 0.25 was allowed and predicting no change gives 0.44. That supports a large change's direction, and not its size. The other quantities are unchecked. No measured shift was compared for Ba. No measured shift was compared for Lu.", "limits": "There is no silicon channel, gate metal or fixed charge, and the layer was put at the interface by hand. The potentials have no explicit long-range electrostatics. PET-MAD's energies favour large dipoles more than r²SCAN's do, so it probably exaggerates differences between layers. The slab's free faces can set its gap. The melt's height is fixed by an assumed volume for each oxide, which the added thickness mostly repeats.", "note": "This is one small glass. Its step scatters from glass to glass by 0.6 to 1.2 V, depending on the layer, so only the mean of many is a prediction. A state's shares are as the DFT code divides it among the atoms, and another division would give other shares.", "zero_of_the_shifts": "The blank only adds HfO₂ to HfO₂, which should shift nothing, yet its vacuum step lies 0.26 ± 0.05 V from that of the stack with no layer, for an unknown cause. So the zero of these shifts is unsure by about that much, and those from the blank were mostly more negative than the measured ones.", "threshold_shift_of_all_cells_V": {"mean": -1.091, "standard_error": 0.083, "cells": 128, "mean_from_the_stack_with_no_layer": -0.827}, "r2SCAN": {"vacuum_step_hafnia_less_silica_eV": -0.955, "slab_gap_eV": 4.095, "highest_filled_state_shares": {"O": 0.88, "Si": 0.02, "Hf": 0.01, "Ba": 0.01, "Lu": 0.09}, "lowest_empty_state_shares": {"O": 0.4, "Si": 0.0, "Hf": 0.6, "Ba": 0.0, "Lu": 0.0}, "threshold_shift_V": -0.638, "largest_force_left_eV_per_angstrom": 0.099, "dopants": {"Ba": {"effective_coordination_number": 5.11, "oxygen_bond_angstrom": 2.694, "share_of_its_oxygens_on_Si": 0.76, "share_of_its_oxygens_on_Hf": 0.32}, "Lu": {"effective_coordination_number": 4.77, "oxygen_bond_angstrom": 2.14, "share_of_its_oxygens_on_Si": 0.7, "share_of_its_oxygens_on_Hf": 0.3}}, "Si_O_Si_bridges": 42, "oxygens_on_one_Si": 13, "O_O_bonds": 0}, "structure_from_the_learned_potentials": {"cell_angstrom": [10.5, 10.5, 30.0], "elements": "O O O Si O O Si O O Si Si Si O O Si Si O Si O Si O Si Si Si O O Si O Si O O O Si Si O O Si O O Si O O Si O O O O O O O O O O Si O Si Si O O Si O O O O O O O O Si O O O O O O O Hf Hf Hf Hf Hf Hf O Hf O Hf O O O O Hf O Hf O O O Hf O O Hf O O O O O O Hf Hf O O O O Hf Hf O O O O O O O O O O Hf O O O O O Hf Hf Hf Hf O Hf O Hf O O O O O Hf Ba Ba Ba O O O O O Lu O O Lu Ba O Ba O Ba", "tags": "10010000100000111011110111110010001010000100001011110011000110000111010121122221211111121222112222112211111121212121211121222121221122221212122111111111111111111", "positions_angstrom": [[0.187, 8.537, 11.946], [1.394, 6.51, 7.717], [8.62, 4.161, 5.46], [10.249, 7.026, 11.425], [8.257, 10.079, 9.0], [5.277, 7.773, 5.932], [3.845, 8.242, 6.5], [9.301, 0.424, 6.898], [5.016, 8.034, 10.649], [4.896, 7.31, 9.21], [1.675, 0.043, 9.086], [8.517, 4.153, 8.588], [9.757, 8.275, 7.631], [2.667, 0.768, 8.048], [8.164, 0.407, 10.409], [9.583, 9.467, 12.67], [10.271, 0.332, 13.219], [6.628, 7.547, 6.786], [4.303, 5.803, 9.582], [3.458, 0.854, 11.307], [4.015, 1.822, 10.104], [7.931, 7.433, 13.312], [4.367, 3.67, 6.503], [5.162, 7.34, 12.167], [6.758, 1.116, 10.579], [8.665, 6.93, 11.913], [9.587, 1.706, 12.524], [0.576, 5.851, 12.09], [2.022, 5.938, 6.335], [6.277, 7.185, 8.352], [9.444, 1.363, 10.916], [3.202, 4.806, 6.368], [3.911, 0.792, 7.038], [8.727, 9.536, 7.549], [5.786, 3.555, 10.165], [3.847, 7.892, 8.104], [7.647, 10.423, 16.218], [3.892, 2.138, 6.08], [4.679, 3.568, 8.092], [0.535, 7.675, 8.438], [0.061, 2.708, 6.629], [2.768, 1.91, 12.392], [7.195, 4.681, 6.13], [7.486, 8.92, 6.718], [1.434, 8.998, 8.682], [0.747, 5.16, 5.618], [7.398, 8.815, 16.41], [3.81, 9.864, 6.257], [10.494, 7.037, 9.819], [8.299, 9.827, 11.697], [6.464, 8.018, 12.909], [3.64, 4.226, 11.698], [7.202, 4.192, 7.668], [10.064, 4.243, 6.279], [5.698, 5.78, 11.734], [4.86, 4.778, 10.725], [5.148, 2.332, 9.02], [7.341, 6.294, 6.069], [0.371, 0.977, 8.884], [3.747, 3.117, 12.977], [2.182, 0.104, 10.604], [2.702, 7.331, 5.745], [9.688, 4.899, 7.731], [8.979, 2.593, 8.704], [5.714, 4.137, 5.652], [0.041, 2.942, 12.818], [5.269, 2.641, 13.238], [8.63, 4.671, 10.071], [9.943, 1.676, 7.753], [3.947, 7.265, 13.167], [5.21, 1.019, 8.034], [4.476, 10.478, 12.123], [9.921, 0.866, 24.54], [4.754, 1.736, 18.805], [6.448, 7.223, 20.581], [1.172, 3.259, 22.524], [2.924, 4.676, 23.005], [1.172, 2.014, 24.112], [8.177, 7.258, 24.115], [10.016, 5.761, 18.976], [6.424, 4.677, 23.005], [8.055, 3.25, 20.423], [9.928, 9.764, 20.782], [8.194, 8.291, 20.374], [1.215, 4.405, 18.735], [2.896, 0.572, 18.829], [6.368, 4.494, 20.84], [8.183, 8.508, 22.533], [8.155, 4.526, 18.9], [1.173, 5.787, 22.725], [9.924, 9.922, 23.018], [1.175, 8.508, 22.532], [1.3, 3.198, 20.346], [6.979, 0.272, 14.787], [9.927, 8.555, 24.495], [2.923, 8.556, 24.488], [8.173, 2.011, 24.11], [2.921, 3.309, 24.48], [3.078, 6.058, 16.721], [6.406, 5.792, 19.071], [9.922, 3.307, 24.485], [4.672, 0.538, 22.721], [1.573, 6.903, 19.312], [2.916, 1.889, 20.445], [6.39, 9.733, 20.882], [4.434, 6.974, 19.108], [4.777, 8.469, 20.406], [2.952, 5.617, 18.57], [4.675, 5.791, 22.717], [9.957, 4.16, 20.812], [6.42, 3.308, 24.476], [2.952, 4.45, 20.82], [2.921, 9.925, 23.014], [6.474, 0.569, 19.228], [2.928, 6.114, 24.534], [4.709, 4.377, 18.739], [8.175, 0.534, 22.726], [6.381, 2.006, 20.672], [9.917, 7.177, 20.531], [2.838, 1.108, 16.967], [2.922, 0.868, 24.536], [8.132, 1.951, 13.101], [1.171, 0.536, 22.727], [4.67, 3.264, 22.522], [6.422, 9.925, 23.014], [1.181, 9.696, 18.723], [6.424, 6.114, 24.533], [4.671, 9.737, 18.83], [8.179, 3.259, 22.524], [8.175, 5.787, 22.721], [9.83, 0.281, 18.688], [4.638, 3.1, 20.353], [4.671, 2.014, 24.106], [4.676, 7.26, 24.112], [9.924, 6.112, 24.538], [9.924, 4.674, 23.01], [10.068, 6.178, 17.105], [1.175, 7.259, 24.116], [7.88, 6.262, 14.387], [6.426, 8.556, 24.485], [2.915, 9.388, 20.834], [4.674, 8.513, 22.529], [6.42, 0.868, 24.534], [1.066, 8.494, 20.376], [4.806, 8.082, 16.507], [0.876, 3.836, 10.574], [7.77, 4.318, 12.4], [6.317, 6.065, 17.093], [8.171, 6.986, 18.769], [8.918, 8.62, 13.883], [3.039, 3.614, 14.336], [9.24, 0.316, 16.695], [6.331, 0.752, 12.84], [8.473, 1.642, 19.346], [6.698, 0.82, 17.234], [8.169, 6.885, 16.496], [1.213, 1.729, 15.116], [8.084, 9.665, 18.939], [2.033, 6.048, 14.288], [0.749, 1.693, 19.113], [5.011, 2.751, 16.428]]}, "structure_after_r2SCAN": {"cell_angstrom": [10.5, 10.5, 30.0], "elements": "O O O Si O O Si O O Si Si Si O O Si Si O Si O Si O Si Si Si O O Si O Si O O O Si Si O O Si O O Si O O Si O O O O O O O O O O Si O Si Si O O Si O O O O O O O O Si O O O O O O O Hf Hf Hf Hf Hf Hf O Hf O Hf O O O O Hf O Hf O O O Hf O O Hf O O O O O O Hf Hf O O O O Hf Hf O O O O O O O O O O Hf O O O O O Hf Hf Hf Hf O Hf O Hf O O O O O Hf Ba Ba Ba O O O O O Lu O O Lu Ba O Ba O Ba", "tags": "10010000100000111011110111110010001010000100001011110011000110000111010121122221211111121222112222112211111121212121211121222121221122221212122111111111111111111", "positions_angstrom": [[-0.234, 8.901, 11.542], [1.394, 6.51, 7.717], [8.62, 4.161, 5.46], [9.939, 7.302, 11.297], [8.257, 10.079, 9.0], [5.277, 7.773, 5.932], [3.845, 8.242, 6.5], [9.301, 0.424, 6.898], [4.937, 8.115, 10.608], [4.896, 7.31, 9.21], [1.675, 0.043, 9.086], [8.517, 4.153, 8.588], [9.757, 8.275, 7.631], [2.667, 0.768, 8.048], [7.97, 0.643, 10.193], [9.248, 9.784, 12.443], [10.0, 0.576, 13.069], [6.628, 7.547, 6.786], [4.197, 5.866, 9.589], [3.371, 0.947, 11.249], [3.915, 1.922, 10.058], [7.705, 7.668, 13.115], [4.367, 3.67, 6.503], [4.905, 7.511, 12.16], [6.607, 1.48, 10.054], [8.311, 7.244, 11.627], [9.449, 1.974, 12.324], [0.162, 6.199, 12.167], [2.022, 5.938, 6.335], [6.277, 7.185, 8.352], [9.275, 1.474, 10.775], [3.202, 4.806, 6.368], [3.911, 0.792, 7.038], [8.727, 9.536, 7.549], [5.636, 3.718, 10.293], [3.847, 7.892, 8.104], [7.487, 10.57, 15.898], [3.892, 2.138, 6.08], [4.679, 3.568, 8.092], [0.535, 7.675, 8.438], [0.061, 2.708, 6.629], [2.63, 1.95, 12.334], [7.195, 4.681, 6.13], [7.486, 8.92, 6.718], [1.434, 8.998, 8.682], [0.747, 5.16, 5.618], [7.201, 8.976, 16.049], [3.81, 9.864, 6.257], [10.452, 7.002, 9.778], [7.861, 10.191, 11.592], [6.188, 8.189, 12.937], [3.358, 4.355, 11.678], [7.202, 4.192, 7.668], [10.064, 4.243, 6.279], [5.395, 5.919, 11.858], [4.664, 4.88, 10.798], [5.148, 2.332, 9.02], [7.341, 6.294, 6.069], [0.371, 0.977, 8.884], [3.46, 3.232, 12.936], [2.161, 0.078, 10.6], [2.702, 7.331, 5.745], [9.688, 4.899, 7.731], [8.979, 2.593, 8.704], [5.714, 4.137, 5.652], [-0.058, 3.176, 12.581], [5.007, 2.851, 13.237], [8.627, 4.734, 10.038], [9.943, 1.676, 7.753], [3.661, 7.535, 13.138], [5.21, 1.019, 8.034], [4.464, 10.593, 11.999], [9.691, 1.014, 24.1], [4.529, 1.824, 18.435], [6.239, 7.379, 20.141], [0.942, 3.407, 22.084], [2.695, 4.825, 22.565], [0.942, 2.162, 23.672], [7.948, 7.407, 23.675], [9.846, 5.892, 18.601], [6.194, 4.826, 22.565], [7.822, 3.4, 19.976], [9.723, 9.906, 20.356], [7.978, 8.417, 19.964], [1.024, 4.487, 18.274], [2.716, 0.65, 18.455], [6.128, 4.645, 20.416], [7.953, 8.656, 22.093], [7.861, 4.61, 18.419], [0.944, 5.935, 22.285], [9.695, 10.071, 22.578], [0.946, 8.656, 22.092], [1.084, 3.314, 19.906], [6.867, 0.449, 14.464], [9.698, 8.703, 24.054], [2.693, 8.705, 24.048], [7.943, 2.16, 23.67], [2.692, 3.457, 24.04], [2.912, 6.299, 16.395], [6.153, 5.93, 18.66], [9.692, 3.456, 24.045], [4.443, 0.686, 22.281], [1.29, 6.973, 18.917], [2.687, 2.022, 20.038], [6.178, 9.874, 20.464], [4.162, 7.027, 18.862], [4.558, 8.607, 19.978], [2.745, 5.737, 18.197], [4.445, 5.939, 22.277], [9.736, 4.328, 20.339], [6.191, 3.456, 24.036], [2.716, 4.584, 20.377], [2.692, 10.073, 22.574], [6.271, 0.7, 18.838], [2.698, 6.262, 24.093], [4.493, 4.481, 18.299], [7.946, 0.683, 22.286], [6.166, 2.16, 20.253], [9.704, 7.32, 20.163], [2.644, 1.172, 16.6], [2.693, 1.016, 24.096], [7.988, 2.281, 12.875], [0.941, 0.684, 22.287], [4.441, 3.413, 22.082], [6.193, 10.074, 22.574], [0.947, 9.778, 18.3], [6.195, 6.263, 24.092], [4.477, 9.829, 18.383], [7.949, 3.407, 22.084], [7.946, 5.936, 22.281], [9.631, 0.39, 18.339], [4.416, 3.227, 19.932], [4.442, 2.162, 23.666], [4.446, 7.409, 23.672], [9.694, 6.261, 24.098], [9.695, 4.822, 22.57], [9.916, 6.265, 16.701], [0.945, 7.408, 23.676], [7.784, 6.453, 14.134], [6.196, 8.705, 24.045], [2.69, 9.552, 20.381], [4.444, 8.661, 22.089], [6.191, 1.016, 24.094], [0.849, 8.607, 19.953], [4.611, 8.252, 15.804], [0.804, 4.293, 10.457], [7.638, 4.615, 12.284], [6.073, 6.294, 16.708], [8.007, 7.061, 18.409], [8.719, 8.838, 13.64], [2.707, 3.721, 14.265], [9.069, 0.462, 16.335], [6.193, 1.089, 12.665], [8.283, 1.752, 18.998], [6.532, 0.993, 16.87], [7.989, 7.056, 16.211], [0.803, 1.934, 15.116], [7.874, 9.775, 18.522], [1.634, 6.141, 14.258], [0.552, 1.809, 18.662], [4.784, 2.889, 16.072]]}, "run_times": ["melt and quench of 2 cells with the learned potential PET-MAD, 64 runs (161 atoms): 1,954 to 5,116 s each on 4 vCPUs (AMD EPYC, Intel Xeon).", "r²SCAN relaxation, 128 runs (161 atoms): 110 to 1,022 s each on 16 vCPUs (AMD EPYC, Intel Xeon).", "HSE06 single point, 4 runs (161 atoms): 421 to 685 s each on 16 vCPUs (AMD EPYC, Intel Xeon)."]}